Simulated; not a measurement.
{"formula": "SrGa4Se7", "space_group": "Pmn2_1", "property": "spin–orbit splittings at the band edges", "method": {"name": "r²SCAN with spin–orbit coupling", "program": "dft", "known_error": "In our tests on 11 semiconductors with no atom heavier than tellurium, r²SCAN's split-off energies were typically 5% under the measured ones (in Carrier and Wei, arXiv:cond-mat/0403409), while its gaps are usually too narrow, and its spin splittings have had only one test against measurement (Sakano et al., arXiv:1205.3005)."}, "notes": ["The bands, and so the gap, were made self-consistent with spin–orbit coupling, with no atom moved.", "The remaining notes are on the crystal's structure and ground state.", "The gap in r²SCAN+rVV10 is typically 20 to 30% too narrow, by our tests."], "values": {"r²SCAN_gap_without_the_coupling_eV": 2.33, "r²SCAN_gap_with_the_coupling_eV": 2.28, "valence_top_at": "Γ", "conduction_bottom_at": "Γ", "valence_spin_splitting_meV": 0, "valence_spin_splitting_coefficient_α_eV_Å": 0.07, "conduction_spin_splitting_meV": 0, "conduction_spin_splitting_coefficient_α_eV_Å": 0.05}, "structure": {"cell": {"a": 15.416, "b": 6.497, "c": 6.24}, "sites": [["Sr", "2a", 0, 0.1157, 0], ["Ga", "4b", 0.1211, 0.6608, 0.3009], ["Ga", "4b", 0.2507, 0.8232, 0.8141], ["Se", "2a", 0, 0.8528, 0.4351], ["Se", "4b", 0.1129, 0.6973, 0.9189], ["Se", "4b", 0.1122, 0.3107, 0.4128], ["Se", "4b", 0.2421, 0.1853, 0.9201]], "relaxed_in": "r²SCAN+rVV10", "starting_structure": "a calculated one from the Alexandria database"}, "ground_state": {"method": "r²SCAN+rVV10", "program": "dft", "energy_above_hull_meV_per_atom": 43, "magnetic_order": "none"}, "notes_on_the_results": {"notes": ["Without the coupling, the conduction edge at Γ has three levels within 283 meV. With it, the second pair of levels there lies 61 meV higher than the first, and the third 283 meV higher. The closest fit to one threefold level has a split-off energy of under 1 meV. That doesn't count as a value, since unrelated levels can fit so small an energy by chance.", "Without the coupling, the valence edge isn't a threefold level that lies clear of the other bands, so it gets no split-off energy.", "Spins at the valence edge: the band's two branches lie within 1 meV of each other. Near Γ they part by 2αk, with a linear coefficient α of 0.07 eV Å along [0 1 0] and next to nothing across it. The spins keep mostly to one axis, along [1 0 0]. Their component along it makes up 100% of their squared length, with each direction of k weighted by its splitting squared. Rashba's pattern makes up 44% of the spins' squared length, with the same weights.", "Spins at the conduction edge: the band's two branches lie within 1 meV of each other. Near Γ they part by 2αk, with a linear coefficient α of 0.05 eV Å across [0 0 1] and next to nothing along it. The spins turn the opposite way to k as k goes round the point, in Dresselhaus's pattern. Their component along any one axis makes up at most 51% of their squared length, with each direction of k weighted by its splitting squared. Rashba's pattern makes up 0% of the spins' squared length, with the same weights."]}, "run_times": {"this_property": ["r²SCAN single point (24 atoms, 18 k-points): 30 s on 4 vCPUs (AMD EPYC).", "r²SCAN single point (24 atoms, 60 k-points): 20 s on 16 vCPUs (AMD EPYC).", "r²SCAN single point with band energies (24 atoms, 18 k-points, bands at 36 k-points): 24 s on 16 vCPUs (AMD EPYC).", "r²SCAN single point with band energies, 2 runs (24 atoms, 18 k-points): 40 s (bands at 8 k-points) and 44 s (bands at 7 k-points) on 4 vCPUs (AMD EPYC).", "r²SCAN+SOC single point with band energies (24 atoms, 18 k-points, with a search for the band edges over many further k-points): 5.0 min on 16 vCPUs (AMD EPYC).", "Together these used 99 vCPU-minutes."]}}